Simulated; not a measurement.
{"formula": "Fr2RbFeF6", "space_group": "Fm-3m", "property": "magnetic ground state among collinear orders", "method": {"name": "r²SCAN+U (U = 2.5 eV on Fe)", "program": "dft", "known_error": "On oxides and halides with a U in our tests, it told rightly whether a magnet has a net moment or is an antiferromagnet in 158 of 184, missed measured ordered moments by 0.3 μB on average, and gave an order to 10 of 11 that really have none."}, "notes": ["The moments are spins alone, and a site's is that within a sphere whose radius is about 0.4 of its atom's shortest bond.", "The values with spin–orbit coupling rest on a further run, with no atom moved and the spins started along c. All the others leave it out.", "Nearly all the compounds of Fr from which the hull is built are copies of like elements' compounds, so a missing competing phase is likelier than usual.", "In our tests on five chlorides and bromides, the gap in r²SCAN with a U was up to 1.5 eV too narrow. We have tested no fluoride, whose gap may be several eV too narrow."], "caution": "Some of these results are doubtful; see the notes after them.", "values": {"magnetic_order": "ferromagnetic", "kind_of_order_is_decided_in_this_method": false, "net_moment_μB_per_formula_unit": 5.0, "magnetisation_T": 0.29, "site_moments_μB": {"Fe": 4.1, "F": 0.09}, "with_spin_orbit": {"sizes_of_spin_moments_μB": {"Fe": 4.1}, "net_spin_moment_μB_per_formula_unit": 5.0}, "without_it_on_the_same_k_points": {"sizes_of_spin_moments_μB": {"Fe": 4.1}, "net_spin_moment_μB_per_formula_unit": 5.0}, "list_of_orders": [{"order": "spins opposed in half of the Fe–Fe pairs at 6.58 Å", "energy_meV_per_magnetic_atom": -0.2}, {"order": "parallel spins", "energy_meV_per_magnetic_atom": 0}, {"order": "spins opposed in 2/3 of the Fe–Fe pairs at 6.58 Å", "energy_meV_per_magnetic_atom": 0.2}, {"order": "no moments", "energy_meV_per_magnetic_atom": 3545}]}, "structure": {"cell": {"a": 9.31}, "sites": [["Fr", "8c", 0.25, 0.25, 0.25], ["Rb", "4a", 0, 0, 0], ["Fe", "4b", 0.5, 0.5, 0.5], ["F", "24e", 0.2905, 0, 0]], "relaxed_in": "r²SCAN+U (U = 2.5 eV on Fe)", "starting_structure": "a guess, made by putting other elements into another crystal's structure, with its cell estimated from like compounds, by learned potentials and a fit to DFT's volumes"}, "ground_state": {"method": "r²SCAN+U", "program": "dft", "energy_above_hull_meV_per_atom": 0}, "notes_on_the_results": {"notes": ["By their coarse meshes of k-points, the list's energies can be several meV off.", "The lowest orders that were compared lie within 1 meV per magnetic atom of each other, so in this method the crystal would order only below about 10 K, if at all, unless other pairs of spins couple more strongly.", "The magnetic order is undecided, since the lowest states are too close to rank with confidence. One of them has opposed spins and no net moment, and the values are for another.", "No state is clearly lower than this one, of those found from four collinear starts. The list's distances and energies, per Fe, are from rougher runs with fewer k-points, on the structure relaxed from parallel spins. With the full k-points, and relaxed only where that promised a gain, the best other state lies 0.3 meV per Fe lower. That is so slight that parallel spins are shown by convention. The gap depends on the order: in r²SCAN+U and on the same k-points, another state, with opposed spins and no net moment, has a gap that is 0.13 eV wider. In the list, the state at +3545 is a metal."]}}